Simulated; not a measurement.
{"series": "On SnF₄(001), one Sn atom takes one SCH₃ after another", "what_changes": "their number", "about": "These values are gathered from the members' own records, and the series may have further members that aren't given here. A pair of members is compared in the methods that have both. The methods disagree on it if two put it in opposite orders, each by more than any stated margin, and it's otherwise too close to tell if one is within that margin. Signs are counted likewise. A percentage is null where the mean size is within the margin. Agreement between methods doesn't show that they're right.", "quantities": [{"quantity": "the energy to take up the last ligand from its acid, in eV", "methods_and_checks": ["A model of a step in thermal atomic layer etching. Materials and reagents are varied systematically, so this pair needn't be a known or workable etch. Each value is the energy of its equation's right side less the left, so a large positive one is a very unfavourable step. What isn't in square brackets is a gas. Each gas is the one written molecule, though some would condense or form dimers, as those of Al and Ga do strongly. Plane-wave PAW DFT, with no zero-point terms. Learned potentials proposed the structures, r²SCAN+rVV10 converged them, and any other method is a single point on those. RPBE has no dispersion term, so can put a state that dispersion binds, as it does a large adsorbed molecule, far too high. This sort missed our check against the temperatures at which chlorosilanes and TiCl₄ begin to etch fluoride powders, which tests only an order. Over 17 cases, the energy of an atom's whole removal from one flat face in r²SCAN+rVV10 put 28 of 38 like pairs (74%) in the measured order, where the mark was 75% and chance gives 50%. Those cases rest on seven slabs, and no other ligand or sort of surface was tested. With two or more ligands on the atom, one search alone can miss a far lower form. "], "members": [{"member": "1", "note": "[surface] + CH₃SH → [Sn with 1 SCH₃] + HF.", "r²SCAN+rVV10": -0.44, "HSE06-D3(BJ)": -0.62, "rev-vdW-DF2": -0.54, "RPBE": -0.18, "ωB97M-V": -0.5}, {"member": "2", "note": "[Sn with 1 SCH₃] + CH₃SH → [Sn with 2 SCH₃] + HF. By a learned potential, the surface with 2 SCH₃ on its Sn atom and 2 F fewer is metastable by about 0.7 eV.", "r²SCAN+rVV10": 0.28, "HSE06-D3(BJ)": 0.12, "rev-vdW-DF2": 0.15, "RPBE": 0.65, "ωB97M-V": 0.33}, {"member": "3", "note": "[Sn with 2 SCH₃] + CH₃SH → [Sn with 3 SCH₃] + HF. By a learned potential, the surface with 3 SCH₃ on its Sn atom and 3 F fewer is metastable by about 1.2 eV.", "r²SCAN+rVV10": 0.3, "HSE06-D3(BJ)": 0.07, "rev-vdW-DF2": -0.06, "RPBE": 0.12, "ωB97M-V": 0.32}, {"member": "4", "note": "[Sn with 3 SCH₃] + CH₃SH → [Sn with 4 SCH₃] + HF. With 4 SCH₃, the Sn atom has moved 2.9 Å from its site, and is already partly removed. By a learned potential, the surface with 3 SCH₃ on its Sn atom and 3 F fewer is metastable by about 1.2 eV.", "r²SCAN+rVV10": 0.05, "HSE06-D3(BJ)": -0.23, "rev-vdW-DF2": -0.25, "RPBE": -0.33, "ωB97M-V": -0.02}], "agreement": {"margin": 0.03, "all methods but RPBE": {"on_each_member's_sign": {"agree": 2, "disagree": 2}, "on_each_pair's_order": {"agree": 5, "disagree": 0, "too_close_to_tell": 1}}, "all methods": {"on_each_member's_sign": {"agree": 2, "disagree": 2}, "on_each_pair's_order": {"agree": 4, "disagree": 1, "too_close_to_tell": 1}}, "HSE06-D3(BJ) against r²SCAN+rVV10": {"on_each_member's_sign": {"agree": 3, "disagree": 1}, "on_each_pair's_order": {"agree": 5, "disagree": 0, "too_close_to_tell": 1}, "mean_difference": -0.213, "mean_absolute_difference_as_percent_of_the_mean_size": 79.4, "mean_absolute_difference_in_changes_between_members_as_percent_of_their_mean_size": 16.7}, "rev-vdW-DF2 against r²SCAN+rVV10": {"on_each_member's_sign": {"agree": 2, "disagree": 2}, "on_each_pair's_order": {"agree": 5, "disagree": 0, "too_close_to_tell": 1}, "mean_difference": -0.223, "mean_absolute_difference_as_percent_of_the_mean_size": 83.2, "mean_absolute_difference_in_changes_between_members_as_percent_of_their_mean_size": 38.8}, "ωB97M-V against r²SCAN+rVV10": {"on_each_member's_sign": {"agree": 3, "disagree": 0, "too_close_to_tell": 1}, "on_each_pair's_order": {"agree": 5, "disagree": 0, "too_close_to_tell": 1}, "mean_difference": -0.015, "mean_absolute_difference_as_percent_of_the_mean_size": 18.7, "mean_absolute_difference_in_changes_between_members_as_percent_of_their_mean_size": 18.0}, "RPBE against r²SCAN+rVV10": {"on_each_member's_sign": {"agree": 3, "disagree": 1}, "on_each_pair's_order": {"agree": 4, "disagree": 1, "too_close_to_tell": 1}, "mean_difference": 0.0175, "mean_absolute_difference_as_percent_of_the_mean_size": 111.2, "mean_absolute_difference_in_changes_between_members_as_percent_of_their_mean_size": 109.8}}}, {"quantity": "the energy for the atom to leave with its ligands, in eV", "methods_and_checks": ["A model of a step in thermal atomic layer etching. Materials and reagents are varied systematically, so this pair needn't be a known or workable etch. Each value is the energy of its equation's right side less the left, so a large positive one is a very unfavourable step. What isn't in square brackets is a gas. Each gas is the one written molecule, though some would condense or form dimers, as those of Al and Ga do strongly. Plane-wave PAW DFT, with no zero-point terms. Learned potentials proposed the structures, r²SCAN+rVV10 converged them, and any other method is a single point on those. RPBE has no dispersion term, so can put a state that dispersion binds, as it does a large adsorbed molecule, far too high. This sort missed our check against the temperatures at which chlorosilanes and TiCl₄ begin to etch fluoride powders, which tests only an order. Over 17 cases, the energy of an atom's whole removal from one flat face in r²SCAN+rVV10 put 28 of 38 like pairs (74%) in the measured order, where the mark was 75% and chance gives 50%. Those cases rest on seven slabs, and no other ligand or sort of surface was tested. With two or more ligands on the atom, one search alone can miss a far lower form. "], "members": [{"member": "1", "note": "[Sn with 1 SCH₃] → [vacancy] + SnF₃(SCH₃).", "r²SCAN+rVV10": 4.66, "HSE06-D3(BJ)": 4.22, "rev-vdW-DF2": 3.42, "RPBE": 1.32, "ωB97M-V": 4.44}, {"member": "2", "note": "[Sn with 2 SCH₃] → [vacancy] + SnF₂(SCH₃)₂. By a learned potential, the surface with 2 SCH₃ on its Sn atom and 2 F fewer is metastable by about 0.7 eV.", "r²SCAN+rVV10": 4.19, "HSE06-D3(BJ)": 3.81, "rev-vdW-DF2": 3.05, "RPBE": 0.55, "ωB97M-V": 3.92}, {"member": "3", "note": "[Sn with 3 SCH₃] → [vacancy] + SnF(SCH₃)₃. By a learned potential, the surface with 3 SCH₃ on its Sn atom and 3 F fewer is metastable by about 1.2 eV.", "r²SCAN+rVV10": 3.84, "HSE06-D3(BJ)": 3.55, "rev-vdW-DF2": 3.03, "RPBE": 0.45, "ωB97M-V": 3.54}, {"member": "4", "note": "[Sn with 4 SCH₃] → [vacancy] + Sn(SCH₃)₄. With 4 SCH₃, the Sn atom has moved 2.9 Å from its site, and is already partly removed. By a learned potential, the surface with 4 SCH₃ on its Sn atom and 4 F fewer is metastable by about 0.7 eV.", "r²SCAN+rVV10": 3.8, "HSE06-D3(BJ)": 3.6, "rev-vdW-DF2": 3.25, "RPBE": 0.91, "ωB97M-V": 3.54}], "agreement": {"margin": 0.03, "all methods but RPBE": {"on_each_member's_sign": {"agree": 4, "disagree": 0}, "on_each_pair's_order": {"agree": 3, "disagree": 2, "too_close_to_tell": 1}}, "all methods": {"on_each_member's_sign": {"agree": 4, "disagree": 0}, "on_each_pair's_order": {"agree": 3, "disagree": 2, "too_close_to_tell": 1}}, "HSE06-D3(BJ) against r²SCAN+rVV10": {"on_each_member's_sign": {"agree": 4, "disagree": 0}, "on_each_pair's_order": {"agree": 5, "disagree": 1}, "mean_difference": -0.328, "mean_absolute_difference_as_percent_of_the_mean_size": 7.9, "mean_absolute_difference_in_changes_between_members_as_percent_of_their_mean_size": 27.6}, "rev-vdW-DF2 against r²SCAN+rVV10": {"on_each_member's_sign": {"agree": 4, "disagree": 0}, "on_each_pair's_order": {"agree": 3, "disagree": 2, "too_close_to_tell": 1}, "mean_difference": -0.935, "mean_absolute_difference_as_percent_of_the_mean_size": 22.7, "mean_absolute_difference_in_changes_between_members_as_percent_of_their_mean_size": 81.9}, "ωB97M-V against r²SCAN+rVV10": {"on_each_member's_sign": {"agree": 4, "disagree": 0}, "on_each_pair's_order": {"agree": 5, "disagree": 0, "too_close_to_tell": 1}, "mean_difference": -0.262, "mean_absolute_difference_as_percent_of_the_mean_size": 6.4, "mean_absolute_difference_in_changes_between_members_as_percent_of_their_mean_size": 8.5}, "RPBE against r²SCAN+rVV10": {"on_each_member's_sign": {"agree": 4, "disagree": 0}, "on_each_pair's_order": {"agree": 4, "disagree": 2}, "mean_difference": -3.31, "mean_absolute_difference_as_percent_of_the_mean_size": 80.4, "mean_absolute_difference_in_changes_between_members_as_percent_of_their_mean_size": 78.5}}}, {"quantity": "the energy of the whole removal from this site, in eV", "methods_and_checks": ["A model of a step in thermal atomic layer etching. Materials and reagents are varied systematically, so this pair needn't be a known or workable etch. Each value is the energy of its equation's right side less the left, so a large positive one is a very unfavourable step. What isn't in square brackets is a gas. Each gas is the one written molecule, though some would condense or form dimers, as those of Al and Ga do strongly. Plane-wave PAW DFT, with no zero-point terms. Learned potentials proposed the structures, r²SCAN+rVV10 converged them, and any other method is a single point on those. RPBE has no dispersion term, so can put a state that dispersion binds, as it does a large adsorbed molecule, far too high. This sort missed our check against the temperatures at which chlorosilanes and TiCl₄ begin to etch fluoride powders, which tests only an order. Over 17 cases, the energy of an atom's whole removal from one flat face in r²SCAN+rVV10 put 28 of 38 like pairs (74%) in the measured order, where the mark was 75% and chance gives 50%. Those cases rest on seven slabs, and no other ligand or sort of surface was tested. With two or more ligands on the atom, one search alone can miss a far lower form. "], "members": [{"member": "1", "note": "[surface] + CH₃SH → [vacancy] + SnF₃(SCH₃) + HF.", "r²SCAN+rVV10": 4.22, "HSE06-D3(BJ)": 3.59, "rev-vdW-DF2": 2.88, "RPBE": 1.15, "ωB97M-V": 3.94}, {"member": "2", "note": "[surface] + 2 CH₃SH → [vacancy] + SnF₂(SCH₃)₂ + 2 HF.", "r²SCAN+rVV10": 4.03, "HSE06-D3(BJ)": 3.3, "rev-vdW-DF2": 2.66, "RPBE": 1.02, "ωB97M-V": 3.74}, {"member": "3", "note": "[surface] + 3 CH₃SH → [vacancy] + SnF(SCH₃)₃ + 3 HF.", "r²SCAN+rVV10": 3.99, "HSE06-D3(BJ)": 3.12, "rev-vdW-DF2": 2.58, "RPBE": 1.04, "ωB97M-V": 3.68}, {"member": "4", "note": "[surface] + 4 CH₃SH → [vacancy] + Sn(SCH₃)₄ + 4 HF.", "r²SCAN+rVV10": 4.0, "HSE06-D3(BJ)": 2.95, "rev-vdW-DF2": 2.55, "RPBE": 1.17, "ωB97M-V": 3.65}], "agreement": {"margin": 0.03, "all methods but RPBE": {"on_each_member's_sign": {"agree": 4, "disagree": 0}, "on_each_pair's_order": {"agree": 4, "disagree": 0, "too_close_to_tell": 2}}, "all methods": {"on_each_member's_sign": {"agree": 4, "disagree": 0}, "on_each_pair's_order": {"agree": 2, "disagree": 2, "too_close_to_tell": 2}}, "HSE06-D3(BJ) against r²SCAN+rVV10": {"on_each_member's_sign": {"agree": 4, "disagree": 0}, "on_each_pair's_order": {"agree": 4, "disagree": 0, "too_close_to_tell": 2}, "mean_difference": -0.82, "mean_absolute_difference_as_percent_of_the_mean_size": 20.2, "mean_absolute_difference_in_changes_between_members_as_percent_of_their_mean_size": 194.4}, "rev-vdW-DF2 against r²SCAN+rVV10": {"on_each_member's_sign": {"agree": 4, "disagree": 0}, "on_each_pair's_order": {"agree": 4, "disagree": 0, "too_close_to_tell": 2}, "mean_difference": -1.39, "mean_absolute_difference_as_percent_of_the_mean_size": 34.3, "mean_absolute_difference_in_changes_between_members_as_percent_of_their_mean_size": 51.4}, "ωB97M-V against r²SCAN+rVV10": {"on_each_member's_sign": {"agree": 4, "disagree": 0}, "on_each_pair's_order": {"agree": 4, "disagree": 0, "too_close_to_tell": 2}, "mean_difference": -0.307, "mean_absolute_difference_as_percent_of_the_mean_size": 7.6, "mean_absolute_difference_in_changes_between_members_as_percent_of_their_mean_size": 31.9}, "RPBE against r²SCAN+rVV10": {"on_each_member's_sign": {"agree": 4, "disagree": 0}, "on_each_pair's_order": {"agree": 2, "disagree": 0, "too_close_to_tell": 4}, "mean_difference": -2.96, "mean_absolute_difference_as_percent_of_the_mean_size": 73.0, "mean_absolute_difference_in_changes_between_members_as_percent_of_their_mean_size": 108.3}}}, {"quantity": "the energy of the whole removal from the bulk crystal, in eV", "methods_and_checks": ["A model of a step in thermal atomic layer etching. Materials and reagents are varied systematically, so this pair needn't be a known or workable etch. Each value is the energy of its equation's right side less the left, so a large positive one is a very unfavourable step. What isn't in square brackets is a gas. Each gas is the one written molecule, though some would condense or form dimers, as those of Al and Ga do strongly. Plane-wave PAW DFT, with no zero-point terms. Learned potentials proposed the structures, r²SCAN+rVV10 converged them, and any other method is a single point on those. RPBE has no dispersion term, so can put a state that dispersion binds, as it does a large adsorbed molecule, far too high. This sort missed our check against the temperatures at which chlorosilanes and TiCl₄ begin to etch fluoride powders, which tests only an order. Over 17 cases, the energy of an atom's whole removal from one flat face in r²SCAN+rVV10 put 28 of 38 like pairs (74%) in the measured order, where the mark was 75% and chance gives 50%. Those cases rest on seven slabs, and no other ligand or sort of surface was tested. With two or more ligands on the atom, one search alone can miss a far lower form. "], "members": [{"member": "1", "note": "[Sn's share of the crystal] + CH₃SH → SnF₃(SCH₃) + HF.", "r²SCAN+rVV10": 1.79, "HSE06-D3(BJ)": 1.29, "rev-vdW-DF2": 1.07, "RPBE": -0.03, "ωB97M-V": 1.6}, {"member": "2", "note": "[Sn's share of the crystal] + 2 CH₃SH → SnF₂(SCH₃)₂ + 2 HF.", "r²SCAN+rVV10": 1.6, "HSE06-D3(BJ)": 1.0, "rev-vdW-DF2": 0.85, "RPBE": -0.16, "ωB97M-V": 1.41}, {"member": "3", "note": "[Sn's share of the crystal] + 3 CH₃SH → SnF(SCH₃)₃ + 3 HF.", "r²SCAN+rVV10": 1.56, "HSE06-D3(BJ)": 0.82, "rev-vdW-DF2": 0.77, "RPBE": -0.14, "ωB97M-V": 1.34}, {"member": "4", "note": "[Sn's share of the crystal] + 4 CH₃SH → Sn(SCH₃)₄ + 4 HF.", "r²SCAN+rVV10": 1.57, "HSE06-D3(BJ)": 0.65, "rev-vdW-DF2": 0.74, "RPBE": -0.01, "ωB97M-V": 1.32}], "agreement": {"margin": 0.03, "all methods but RPBE": {"on_each_member's_sign": {"agree": 4, "disagree": 0}, "on_each_pair's_order": {"agree": 4, "disagree": 0, "too_close_to_tell": 2}}, "all methods": {"on_each_member's_sign": {"agree": 0, "disagree": 2, "too_close_to_tell": 2}, "on_each_pair's_order": {"agree": 2, "disagree": 2, "too_close_to_tell": 2}}, "HSE06-D3(BJ) against r²SCAN+rVV10": {"on_each_member's_sign": {"agree": 4, "disagree": 0}, "on_each_pair's_order": {"agree": 4, "disagree": 0, "too_close_to_tell": 2}, "mean_difference": -0.69, "mean_absolute_difference_as_percent_of_the_mean_size": 42.3, "mean_absolute_difference_in_changes_between_members_as_percent_of_their_mean_size": 194.4}, "rev-vdW-DF2 against r²SCAN+rVV10": {"on_each_member's_sign": {"agree": 4, "disagree": 0}, "on_each_pair's_order": {"agree": 4, "disagree": 0, "too_close_to_tell": 2}, "mean_difference": -0.773, "mean_absolute_difference_as_percent_of_the_mean_size": 47.4, "mean_absolute_difference_in_changes_between_members_as_percent_of_their_mean_size": 51.4}, "ωB97M-V against r²SCAN+rVV10": {"on_each_member's_sign": {"agree": 4, "disagree": 0}, "on_each_pair's_order": {"agree": 4, "disagree": 0, "too_close_to_tell": 2}, "mean_difference": -0.213, "mean_absolute_difference_as_percent_of_the_mean_size": 13.0, "mean_absolute_difference_in_changes_between_members_as_percent_of_their_mean_size": 29.2}, "RPBE against r²SCAN+rVV10": {"on_each_member's_sign": {"agree": 0, "disagree": 2, "too_close_to_tell": 2}, "on_each_pair's_order": {"agree": 2, "disagree": 0, "too_close_to_tell": 4}, "mean_difference": -1.72, "mean_absolute_difference_as_percent_of_the_mean_size": 105.2, "mean_absolute_difference_in_changes_between_members_as_percent_of_their_mean_size": 108.3}}}]}